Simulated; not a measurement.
{"material": "amorphous Ta₅₅Ge₄₀Zn₅ oxide", "family": "optical oxide films and glasses", "design": {"base": "Ta", "second": "Zn", "second_percent": 5, "third": "Ge", "third_percent": 40, "fourth": null, "fourth_percent": 0}, "nominal_atomic_percent": {"Ge": 12.4, "O": 68.99, "Ta": 17.05, "Zn": 1.55}, "method": "One cell of this glass, which learned potentials quenched from the melt and DFT then relaxed. One cell's values scatter about the glass's. Springs kept the hot anions from pairing. So fast a quench leaves more disorder than a real glass has, and the composition may really crystallise or unmix. VASP then calculated the cells in r²SCAN+rVV10 at one k-point, without spin. A cell counts as relaxed if no force is over 0.15 eV/Å. A learned potential proposes how the ions follow a strain or a field, and directions in which it slides are pinned. That can leave one cell's modulus a fifth too high. The moduli are Voigt's averages, an upper bound. Neighbours are counted within 1.32 times the cation's usual distance to its three nearest anions, and their means are over the cations. The mean bond length averages each kind of bond's median. The formation energy is from the elements' crystals and molecules, whose runs had their own cutoff and k-meshes, with no correction. The electrons' responses are plain r²SCAN's. The spectrum is of independent electrons on a finer mesh, with the empty bands raised by HSE06's shift. Tauc's line is fitted where α is 30,000 to 200,000 per cm, and no gap is given where it ends well below the cells' lowest transitions. The index is at 633 nm, from ε∞ in a finite field, with that spectrum's dispersion.", "check_against_measurements": {"summary": "Against measurements on dense films and bulk glasses of oxides and oxynitrides, this method's mean error, and its root-mean-square error in a change, were: density 1% low and 5% (45 cases); Young's modulus 18% low and 21% (29 cases); index 1% high and 3% (34 cases); dielectric constant κ 3% low and 37% (76 cases); Tauc gap 13% low and 23% (31 cases, and 1 with no value). Over amorphous materials of all sorts, they were 1% high and 2% for 50 bond lengths, and 1% high and 13% for 53 coordination numbers. No formation energy or thermal conductivity was compared.", "properties": {"density": {"bar": "met", "least_change_taken_as_resolved": "12%"}, "Young's modulus": {"bar": "missed, with an error in a change of 21% (23% among films), against a bar of 11% and 64% for predicting no change", "least_change_taken_as_resolved": "26%"}, "refractive index": {"bar": "missed, with an error in a change of 4.1% among films, against a bar of 3.5% and 19% for predicting no change", "least_change_taken_as_resolved": "7%"}, "dielectric constant κ": {"bar": "missed, with an error in a change of 37% (45% among films), against a bar of 15% and 90% for predicting no change", "least_change_taken_as_resolved": "57%"}, "Tauc gap": {"bar": "missed, with an error in a change of 23%, against a bar of 9% and 39% for predicting no change", "least_change_taken_as_resolved": "26%"}, "mean bond length": {"bar": "missed, with an error in a change of 2.7% among films, against a bar of 2% and 22% for predicting no change", "least_change_taken_as_resolved": "4%"}, "mean coordination number": {"bar": "missed, with an error in a change of 13% (15% among films), against a bar of 10% and 69% for predicting no change", "least_change_taken_as_resolved": "17%"}}}, "atoms_in_the_cell": {"Ge": 12, "O": 70, "Ta": 18, "Zn": 1}, "density_g_per_cm3": 6.717, "youngs_modulus_gpa": 86.264, "mean_coordination": 5.226, "mean_bond_length_angstrom": 1.907, "formation_energy_ev_per_atom": -2.518, "static_dielectric_constant": 15.627, "refractive_index": 2.022, "tauc_gap_ev": 4.633, "bulk_modulus_gpa": 40.367, "shear_modulus_gpa": 37.708, "electronic_dielectric_constant": 3.942, "hse06_gap_between_levels_at_gamma_ev": 4.659, "failures": [], "structure_from_the_learned_potential": {"cubic_cell_side_angstrom": 11.204, "positions_angstrom": {"Ge": [[11.147, 8.877, 1.988], [10.205, 5.475, 6.759], [8.171, 1.187, 8.917], [1.594, 5.625, 8.425], [9.383, 9.268, 4.518], [0.393, 1.875, 0.98], [6.547, 8.551, 5.643], [0.52, 7.013, 4.435], [4.809, 10.121, 3.936], [5.704, 3.298, 0.026], [5.302, 2.254, 3.853], [3.501, 2.664, 9.393]], "O": [[8.067, 8.163, 4.833], [8.979, 2.795, 9.123], [2.201, 3.391, 4.485], [8.724, 5.749, 9.772], [5.876, 1.635, 0.552], [4.241, 4.966, 5.187], [8.417, 0.976, 7.235], [3.351, 10.568, 7.748], [6.766, 8.37, 7.333], [1.915, 5.374, 10.129], [0.517, 0.245, 5.543], [0.126, 7.214, 2.709], [5.236, 7.499, 5.179], [3.803, 1.004, 9.808], [6.306, 9.722, 2.812], [4.393, 10.617, 0.851], [5.605, 6.356, 10.379], [1.033, 4.554, 1.788], [2.218, 7.334, 0.976], [3.304, 10.85, 4.736], [0.166, 0.196, 0.451], [10.88, 8.433, 5.204], [1.99, 2.133, 1.62], [4.836, 7.959, 0.996], [7.885, 7.211, 0.965], [9.805, 9.52, 2.858], [9.965, 7.117, 7.25], [8.002, 0.961, 2.254], [8.978, 11.204, 9.932], [5.798, 10.107, 5.391], [6.833, 10.429, 0.073], [3.261, 5.458, 2.658], [5.178, 0.617, 3.219], [9.454, 2.263, 4.884], [8.981, 10.883, 4.903], [10.65, 6.45, 0.031], [0.882, 9.696, 9.052], [5.102, 9.435, 9.342], [1.502, 9.627, 1.924], [10.998, 5.57, 5.187], [1.816, 2.965, 9.06], [4.77, 2.358, 5.463], [2.45, 1.773, 6.614], [2.84, 9.169, 10.48], [4.288, 3.233, 7.942], [5.76, 6.236, 2.923], [6.532, 5.817, 8.04], [7.458, 8.088, 9.805], [4.028, 3.587, 10.801], [11.051, 2.926, 10.907], [11.177, 4.829, 8.174], [4.003, 7.518, 8.214], [4.37, 3.091, 2.646], [10.313, 8.97, 0.409], [3.825, 8.859, 3.139], [10.536, 2.03, 2.34], [8.792, 4.228, 2.692], [6.609, 3.559, 9.734], [0.041, 0.858, 9.158], [1.608, 9.244, 6.776], [10.828, 2.326, 7.109], [8.754, 4.558, 6.987], [6.9, 2.9, 3.735], [1.36, 7.358, 8.351], [2.404, 4.919, 7.092], [6.289, 4.58, 1.057], [10.14, 10.216, 7.137], [9.947, 8.653, 9.285], [6.479, 0.874, 9.137], [2.237, 7.008, 4.687]], "Ta": [[9.961, 0.874, 6.118], [2.816, 8.974, 8.602], [2.268, 11.129, 6.2], [5.288, 11.064, 10.216], [8.906, 2.459, 3.131], [11.046, 8.695, 7.522], [2.55, 3.656, 2.718], [6.498, 0.009, 1.718], [5.88, 7.536, 8.797], [9.061, 7.519, 10.601], [3.373, 3.426, 6.261], [10.695, 10.469, 10.159], [3.248, 9.059, 1.2], [6.093, 6.613, 0.981], [11.153, 2.677, 8.946], [1.126, 5.931, 0.548], [7.787, 4.61, 8.695], [4.041, 6.446, 4.133]], "Zn": [[6.964, 4.723, 3.006]]}}, "structure_relaxed_by_dft": {"cubic_cell_side_angstrom": 10.952, "positions_angstrom": {"Ge": [[0.022, 8.868, 1.909], [9.847, 5.257, 6.54], [7.744, 1.082, 8.746], [1.459, 5.191, 8.276], [9.104, 8.738, 4.346], [0.407, 1.571, 1.06], [6.487, 8.222, 5.594], [0.553, 6.739, 4.272], [4.899, 10.03, 3.907], [5.562, 3.347, 0.143], [5.407, 2.509, 3.743], [3.373, 2.81, 9.245]], "O": [[7.798, 7.579, 4.546], [8.654, 2.666, 8.931], [2.2, 3.236, 4.119], [8.453, 5.502, 9.484], [5.839, 1.68, 0.574], [4.091, 4.833, 4.73], [7.973, 0.836, 7.066], [3.291, 10.604, 7.513], [6.778, 8.11, 7.29], [1.992, 5.576, 9.926], [0.371, 0.058, 5.252], [0.191, 7.071, 2.537], [5.138, 7.178, 5.178], [3.56, 1.172, 9.724], [6.381, 9.593, 2.837], [4.397, 10.652, 1.185], [5.013, 6.118, 10.061], [0.972, 4.238, 1.498], [2.011, 7.688, 0.724], [3.307, 10.728, 4.507], [0.036, 10.848, 0.605], [10.665, 8.129, 5.1], [2.098, 1.889, 1.4], [4.699, 7.999, 0.844], [7.929, 6.898, 1.178], [9.559, 9.372, 2.808], [9.437, 6.899, 6.956], [8.077, 1.153, 2.052], [8.782, 0.071, 9.743], [5.698, 9.78, 5.438], [6.594, 10.178, 0.05], [2.941, 5.537, 2.16], [5.44, 0.794, 3.306], [9.122, 1.981, 4.849], [8.584, 10.056, 5.284], [10.502, 6.115, 0.023], [0.967, 9.009, 9.086], [4.929, 9.207, 9.032], [1.543, 9.611, 2.313], [10.762, 5.306, 5.02], [1.652, 3.267, 8.959], [4.833, 2.441, 5.358], [2.243, 1.811, 6.305], [3.021, 9.698, 10.34], [4.082, 3.242, 7.724], [5.634, 6.268, 2.637], [6.204, 5.623, 7.772], [6.968, 7.603, 10.009], [3.846, 3.649, 10.748], [10.517, 2.565, 10.829], [10.731, 4.507, 7.977], [3.727, 7.413, 7.931], [4.48, 3.2, 2.4], [10.115, 8.654, 0.355], [3.931, 8.639, 3.152], [10.609, 1.902, 2.59], [9.044, 4.368, 2.745], [6.25, 3.421, 9.444], [0.493, 0.759, 9.206], [1.615, 9.077, 6.705], [10.489, 1.916, 7.143], [8.394, 4.304, 6.661], [6.955, 3.229, 3.532], [0.97, 6.831, 7.806], [2.256, 4.819, 6.775], [6.426, 4.676, 0.867], [10.171, 10.123, 7.536], [9.535, 8.305, 9.056], [6.066, 0.798, 8.954], [2.247, 6.877, 4.469]], "Ta": [[9.599, 0.588, 6.081], [2.847, 9.043, 8.425], [2.141, 10.911, 5.911], [4.892, 10.807, 10.151], [8.918, 2.562, 3.103], [10.772, 8.263, 7.384], [2.574, 3.519, 2.36], [6.548, 0.125, 1.679], [5.574, 7.297, 8.566], [8.951, 7.116, 10.52], [3.254, 3.407, 5.946], [10.437, 10.13, 9.797], [3.184, 9.107, 1.329], [5.982, 6.67, 0.642], [10.766, 2.49, 8.912], [1.317, 5.92, 0.699], [7.476, 4.399, 8.394], [4.055, 6.443, 3.83]], "Zn": [[7.287, 5.12, 2.736]]}}, "run_times": ["melt and quench on the learned potential PET-MAD-S 1.6 (with VASP's single points, to correct its pressure), 6 runs (96 to 103 atoms): 6,453 to 13,986 s each on 4 vCPUs (AMD EPYC, Intel Xeon).", "r²SCAN+rVV10 relaxation in VASP, 6 runs (96 to 103 atoms): 1,163 to 2,686 s each on 16 vCPUs (AMD EPYC, Intel Xeon).", "r²SCAN response to a field in VASP, 4 runs (96 to 101 atoms): 2,306 to 3,760 s each on 16 vCPUs (AMD EPYC, Intel Xeon).", "r²SCAN+rVV10 force constants in VASP, 4 runs (96 to 101 atoms): 1,050 to 1,915 s each on 16 vCPUs (AMD EPYC, Intel Xeon).", "r²SCAN+rVV10 elastic constants in VASP, with no result: 1,789 s on 16 vCPUs (AMD EPYC).", "HSE06 levels in VASP, 4 runs (96 to 101 atoms): 233 to 371 s each on 16 vCPUs (AMD EPYC, Intel Xeon).", "r²SCAN optical spectrum in VASP, 4 runs (96 to 101 atoms): 772 to 962 s each on 16 vCPUs (AMD EPYC, Intel Xeon).", "r²SCAN+rVV10 elastic constants in VASP, 5 runs (96 to 103 atoms): 1,470 to 3,455 s each on 16 vCPUs (AMD EPYC, Intel Xeon)."]}